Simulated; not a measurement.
{"formula": "MgAg12In6", "space_group": "R-3", "property": "plasma frequency and Fermi velocity", "method": {"name": "r²SCAN", "program": "The DFT code and BoltzTraP2 26.3.1", "known_error": "In our tests on 28 metals, its plasma frequencies missed the measured ones by 13% in the median and were mostly too high, most of all in the magnets Fe and FeSn, at 1.7 and 2.6 times the measured."}, "notes": ["BoltzTraP2 interpolated the bands from 6238 irreducible k-points. The sums over the Fermi surface are at 300 K, without spin–orbit coupling. The plasma frequency is Drude's, unscreened. All electrons are taken to have one mean free path λ, which isn't calculated. Correlations that make electrons heavier are left out."], "values": {"plasma_frequency_eV": 5.65, "rms_fermi_velocity_1e5_m_per_s": 8.48, "resistivity_times_mean_free_path_1e-16_ohm_m2": 13.9, "lowest_plasma_frequency_eV": 4.96, "highest_plasma_frequency_eV": 6.83, "resistivity_times_mean_free_path_along_best_axis_1e-16_ohm_m2": 9.89, "resistivity_times_mean_free_path_along_worst_axis_1e-16_ohm_m2": 17.4}, "structure": {"cell": {"a": 12.247, "c": 8.785}, "sites": [["Mg", "3a", 0, 0, 0], ["Ag", "18f", 0.0599, 0.2408, 0.0844], ["Ag", "18f", 0.0602, 0.232, 0.4177], ["In", "18f", 0.0551, 0.2193, 0.7464]], "relaxed_in": "r²SCAN", "starting_structure": "a calculated one from the Alexandria database"}, "ground_state": {"method": "r²SCAN", "program": "dft", "energy_above_hull_meV_per_atom": 51, "magnetic_order": "none"}, "notes_on_the_results": {"notes": ["The plasma frequency is 4.96 eV in the ab plane and 6.83 along c, with a root mean square of 5.65. On their own k-mesh, these sums have 0.34 states per eV and atom at the Fermi level.", "The resistivity times λ is 17.4 × 10⁻¹⁶ Ω m² in the ab plane and 9.89 along c, with a harmonic mean of 13.9."]}, "run_times": {"this_property": ["r²SCAN single point with band energies, 25 runs (19 atoms, 5×5×5 k-mesh): from 19 s (bands at 40 k-points) to 2.9 min (bands at 567 k-points) on 16 vCPUs, summing to 32 min.", "BoltzTraP2, band interpolation and Boltzmann transport, 5 runs (19 atoms): from 7 s (8 bands, 40 irreducible k-points) to 27 s (9 bands, 1,930 irreducible k-points) on 4 vCPUs (Intel Xeon), summing to 65 s.", "BoltzTraP2, band interpolation and Boltzmann transport (19 atoms, 9 bands, 6,238 irreducible k-points): 1.9 min on 32 vCPUs (AMD EPYC).", "Together these used 9.6 vCPU-hours."]}}